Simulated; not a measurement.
{"formula": "Pd2Pt3Ga2", "space_group": "C2/m", "property": "optical response and colour of a metal", "method": {"name": "r²SCAN", "program": "dft", "known_error": "In our tests on 21 metals, its reflectance near 633 nm missed the measured one by 4 percentage points in the median, but by 19 to 28 in copper, TiN and AuAl₂, and in an earlier test by 38 in VN."}, "notes": ["The spectrum is that of independent particles, without local fields or spin–orbit coupling. The free electrons' damping isn't calculated, but taken as 0.1 eV. The transitions between bands are smeared by 0.1 eV, and their lifetimes, which would smooth peaks and dips, are left out.", "A reflectance is a flat surface's at normal incidence, and the colour is that of its mirror reflection in daylight. They and ε are means over polarisations. The film is free-standing and has that mean ε, and the sunlight is AM1.5G. The sphere is far smaller than the wavelength, and a value for a range is a mean over photon energy.", "The lowest plasmon is taken as the first energy at which ε₁ rises through zero with an ε₂ under 2, or under 5 if that zero is sharp."], "values": {"unscreened_plasma_energy_of_free_electrons_eV": 4.89, "least_unscreened_plasma_energy_over_polarisations_eV": 4.46, "polarisation_of_plasmon_and_onset": "in the direction in which the crystal conducts best", "lowest_plasmon_eV": null, "interband_onset_eV": null, "reflectance_percent": {"450 nm": 55, "550 nm": 60, "633 nm": 61, "650 nm": 62}, "permittivity_at_633_nm": {"ε1": -6.5, "ε2": 22}, "interband_ε2": {"0.5 eV": 57, "0.75 eV": 47, "1 eV": 32, "1.25 eV": 27, "1.5 eV": 27, "2 eV": 21, "3 eV": 10, "5 eV": 6.6}, "plasmonic_quality_−ε1/ε2_at_633_nm": 0.3, "colour_CIELAB": {"L*": 82, "a*": 0, "b*": 4, "C*": 4}, "sunlight_absorbed_by_an_opaque_piece_percent": 37, "daylight_through_a_10_nm_film_percent": 24, "width_of_hyperbolic_range_eV": 0.0, "absorption_of_a_small_sphere_in_water_um2_per_um3": {"400 to 700 nm": 18, "700 to 1350 nm": 4.9}, "mean_interband_ε2_from_800_to_2500_nm": 36}, "structure": {"cell": {"a": 8.605, "b": 3.891, "c": 6.668, "beta": 107.46}, "sites": [["Pd", "4i", 0.3764, 0, 0.2253], ["Pt", "2a", 0, 0, 0], ["Pt", "4i", 0.1262, 0, 0.4305], ["Ga", "4i", 0.321, 0, 0.8042]], "relaxed_in": "r²SCAN", "starting_structure": "a calculated one from the Alexandria database"}, "ground_state": {"method": "r²SCAN", "program": "dft", "energy_above_hull_meV_per_atom": 80, "magnetic_order": "none"}, "notes_on_the_results": {"notes": ["The free electrons' plasma energy is 4.89 eV (5.2 at 32° from a, 5.0 at 15° from c and 4.5 along b). The plasmon is given for light polarised in the direction in which the crystal conducts best. That polarisation's ε₁ first rises through zero at 3.75 eV, but with an ε₂ of 7.0 that is too damped to count as a plasmon. That polarisation has no plasmon up to 24 eV.", "For light polarised in the direction in which the crystal conducts best, the ε₂ of the transitions between bands is already over 1 at 0.3 eV, the lowest energy that is looked at, so no onset is given.", "At 633 nm, depending on the polarisation, the reflectance runs from 60 to 63%, a contrast of 3 points.", "The absorption of a small sphere of it in water has no strong, clear peak between 0.5 and 5 eV, but rises to 57 μm² per μm³ by 5 eV. The sphere's plasmon needs ε₁ near −3.5 and a small ε₂.", "From 7.12 eV to 8 eV, the highest that is looked at, ε₁ is negative for one polarisation and positive for another, and that is the widest of several such stretches. But to count as hyperbolic it has to be larger in size than ε₂ in both, and no such range is 0.05 eV wide. Within that stretch it comes nearest at 7.99 eV, where ε is −0.39 + 5.3i at 43° from c and 0.64 + 5.1i at 25° from a."]}, "run_times": {"this_property": ["r²SCAN single point with independent-particle optics (7 atoms, 576 k-points, 288-point k-mesh for the optics, 118 bands, k·p interpolation between the k-points): 4.7 min on 4 vCPUs (Intel Xeon)."]}}